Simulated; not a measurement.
{"material": "amorphous SiO₂/largely crystalline HfO₂ with an oxide layer of In, at 3.6×10¹⁴ cations/cm²", "family": "thinner and thicker dipole layers between amorphous silica and largely crystalline hafnia", "design": {"dopant": "In", "codopant": null, "share": 50, "cations": 4}, "added_cations_1e14_per_cm2": {"In": 3.63}, "method": "Learned potentials made this structure. NEP89 quenched the two films, and PET-MAD relaxed them, and then, with every mass set to 25 u, melted the middle of the stack at 5000 K, held it at 3200 K for 4.5 ps, cooled it to 1400 K in 9 ps and then to 100 K, and relaxed it. r²SCAN at 500 eV (PAW, Γ point, dipole correction) then relaxed it for up to 12 steps, towards 0.12 eV/Å. Atoms tagged 0 stayed where the potentials put them, and those tagged 2 moved as one body. The undoped stacks' and crystalline oxides' values were calculated beforehand in the DFT code, with the same PAW files. A threshold shift is the vacuum step of a blank, which is the same stack with a layer of HfO₂, less this stack's. The blank's layer has as many cations as this one. What HSE06 adds to the blank is taken from a blank with eight. No cell was tested for whether bonds still join the silica to the hafnia.", "check_against_measurements": "At this dose the method failed its check. With La, Al and Y, mean shifts from the blank were 0.165 V off, where predicting no shift gives 0.166, though the three came out in the measured order. From the stack with no layer, which wasn't the check's zero, they were 0.05 V off. The measured values were interpolated or scaled from other doses, and the other elements and quantities are unchecked at this one. No measured shift was compared for In.", "limits": "There is no silicon channel, gate metal or fixed charge, and the layer was put at the interface by hand. The potentials have no explicit long-range electrostatics. PET-MAD's energies favour large dipoles more than r²SCAN's do, so it probably exaggerates differences between layers. The slab's free faces can set its gap. The melt's height is fixed by an assumed volume for each oxide, which the added thickness mostly repeats.", "note": "This is one small glass. Its step scatters from glass to glass by 0.6 to 1.2 V, depending on the layer, so only the mean of many is a prediction. A state's shares are as the DFT code divides it among the atoms, and another division would give other shares.", "zero_of_the_shifts": "The blank only adds HfO₂ to HfO₂, which should shift nothing, yet its vacuum step lies 0.21 ± 0.05 V from that of the stack with no layer, for an unknown cause. So the zero of these shifts is unsure by about that much, and those from the blank were mostly more negative than the measured ones. This layer's mean shift is negative from the blank and positive from the stack with no layer, so the calculation doesn't show which way it moves a threshold.", "threshold_shift_of_all_cells_V": {"mean": -0.152, "standard_error": 0.062, "cells": 127, "mean_from_the_stack_with_no_layer": 0.06}, "r2SCAN": {"vacuum_step_hafnia_less_silica_eV": -0.844, "slab_gap_eV": 3.351, "highest_filled_state_shares": {"O": 0.95, "Si": 0.0, "Hf": 0.04, "In": 0.0}, "lowest_empty_state_shares": {"O": 0.54, "Si": 0.04, "Hf": 0.06, "In": 0.36}, "threshold_shift_V": -0.143, "largest_force_left_eV_per_angstrom": 0.069, "dopants": {"In": {"effective_coordination_number": 4.51, "oxygen_bond_angstrom": 2.107, "share_of_its_oxygens_on_Si": 0.44, "share_of_its_oxygens_on_Hf": 0.67}}, "Si_O_Si_bridges": 43, "oxygens_on_one_Si": 10, "O_O_bonds": 0}, "structure_from_the_learned_potentials": {"cell_angstrom": [10.5, 10.5, 28.0], "elements": "O O O O O O Si O O O O Si O Si O O O O O O Si Si O O O Si O O Si Si O O Si O O O Si Si O O O Si O Si O Si O O O O O Si Si Si O O Si Si O Si O Si O Si O O O Si O O O Si O O O Hf O O O Hf Hf Hf O O O Hf Hf O O O O O O O O O O O Hf O O Hf O Hf O Hf O O Hf Hf O O Hf O O Hf Hf Hf O O O O O Hf Hf Hf O O O O O O Hf O O O Hf Hf O O Hf Hf O O O O O O In In O In O In", "tags": "1000110101101101010001000110101111010011010010111001100011011011001000101211222212112122121222211111122121122121211221122221211112122112111222121111111111", "positions_angstrom": [[0.207, 2.607, 14.208], [0.661, 9.747, 8.308], [6.392, 0.08, 6.043], [7.056, 6.276, 7.932], [9.561, 0.944, 11.958], [6.694, 4.334, 9.886], [3.548, 4.322, 8.554], [5.67, 9.547, 12.613], [1.014, 5.761, 5.685], [2.552, 8.206, 9.87], [7.036, 7.402, 13.034], [2.032, 4.522, 5.984], [2.522, 6.188, 11.852], [7.652, 9.068, 9.69], [0.21, 8.219, 6.19], [8.829, 2.097, 9.597], [8.786, 9.761, 7.032], [4.652, 7.35, 11.419], [6.623, 9.384, 8.457], [3.448, 2.837, 9.202], [7.683, 5.137, 8.863], [6.016, 8.118, 11.953], [4.848, 4.446, 7.585], [6.923, 8.059, 6.107], [3.56, 4.6, 5.332], [9.85, 6.894, 9.522], [3.574, 5.636, 9.574], [0.083, 6.417, 8.096], [1.84, 9.686, 9.464], [8.781, 2.547, 8.057], [7.303, 4.808, 12.505], [0.429, 4.939, 12.705], [4.424, 6.733, 15.049], [3.759, 8.086, 14.477], [0.452, 0.403, 5.929], [0.938, 2.569, 11.589], [10.4, 6.648, 6.486], [6.131, 1.59, 6.61], [0.28, 6.938, 10.865], [0.821, 7.443, 13.51], [1.228, 3.154, 5.535], [0.9, 3.416, 12.998], [7.602, 1.926, 7.169], [0.953, 1.858, 6.496], [9.07, 8.324, 9.333], [5.069, 4.354, 5.978], [8.747, 5.792, 9.885], [6.872, 8.044, 10.614], [7.256, 2.333, 11.616], [2.431, 1.623, 7.105], [10.278, 2.245, 7.55], [0.69, 0.944, 11.812], [8.362, 1.349, 10.952], [3.51, 1.493, 8.297], [5.62, 2.829, 5.658], [5.017, 1.381, 7.763], [6.989, 5.9, 13.641], [6.56, 3.801, 11.438], [8.871, 6.285, 6.0], [3.341, 6.918, 10.56], [1.044, 10.359, 10.674], [7.275, 6.494, 6.341], [5.007, 3.742, 11.812], [0.912, 6.436, 12.287], [2.263, 4.556, 7.596], [8.531, 4.134, 7.925], [7.756, 10.441, 10.492], [10.399, 9.663, 6.862], [6.222, 5.468, 5.586], [3.064, 0.186, 9.106], [5.65, 9.58, 16.568], [7.186, 9.444, 6.922], [8.9, 1.481, 17.018], [3.851, 10.222, 22.656], [0.657, 10.256, 15.274], [9.018, 8.102, 18.481], [9.087, 2.575, 20.654], [7.347, 7.782, 22.61], [7.353, 10.224, 22.659], [5.598, 3.823, 22.238], [5.622, 2.939, 18.549], [7.35, 1.164, 21.133], [8.81, 9.419, 16.965], [5.325, 5.933, 13.903], [3.848, 2.529, 22.606], [1.757, 1.385, 14.771], [3.853, 6.409, 21.133], [9.1, 0.045, 20.845], [9.206, 6.688, 17.089], [3.847, 4.972, 22.664], [7.15, 9.221, 18.804], [2.093, 2.569, 20.653], [0.353, 4.969, 22.668], [9.095, 7.823, 20.653], [5.602, 0.046, 20.841], [1.787, 6.86, 16.864], [2.438, 3.299, 13.614], [1.983, 4.235, 17.056], [2.019, 2.782, 18.562], [0.322, 3.963, 18.926], [7.405, 3.945, 18.678], [5.602, 9.074, 22.231], [5.596, 2.572, 20.65], [3.712, 5.29, 17.305], [7.348, 4.974, 22.668], [9.111, 2.8, 18.54], [9.234, 4.188, 16.961], [0.343, 2.527, 22.609], [9.097, 3.824, 22.243], [5.535, 8.056, 18.403], [5.602, 5.293, 20.849], [3.757, 1.43, 18.972], [7.35, 6.412, 21.138], [3.827, 6.662, 18.863], [3.719, 0.698, 15.134], [2.104, 9.071, 22.231], [0.354, 6.406, 21.136], [7.304, 0.231, 17.432], [3.354, 5.533, 15.166], [2.109, 7.818, 20.646], [7.342, 2.53, 22.611], [3.857, 7.78, 22.604], [9.101, 5.297, 20.856], [2.108, 8.115, 18.505], [3.85, 1.16, 21.131], [0.323, 5.406, 17.482], [0.415, 6.663, 19.056], [7.184, 6.675, 18.702], [0.331, 1.441, 18.975], [0.358, 7.777, 22.603], [7.348, 1.443, 19.059], [2.102, 5.291, 20.846], [9.101, 9.075, 22.236], [2.063, 1.506, 16.928], [0.35, 9.12, 18.61], [0.351, 10.218, 22.662], [7.558, 5.327, 17.088], [3.862, 0.294, 17.275], [2.491, 9.297, 16.856], [2.098, 0.043, 20.842], [0.349, 1.159, 21.136], [2.099, 3.822, 22.239], [5.073, 6.952, 16.527], [5.603, 7.821, 20.646], [5.632, 1.534, 17.119], [1.665, 0.494, 13.01], [5.57, 4.458, 17.047], [3.979, 9.259, 18.75], [5.005, 9.806, 14.47], [1.634, 8.364, 15.139], [7.59, 5.654, 15.077], [3.789, 4.67, 13.084], [3.8, 3.908, 18.786], [0.1, 0.171, 17.226]]}, "structure_after_r2SCAN": {"cell_angstrom": [10.5, 10.5, 28.0], "elements": "O O O O O O Si O O O O Si O Si O O O O O O Si Si O O O Si O O Si Si O O Si O O O Si Si O O O Si O Si O Si O O O O O Si Si Si O O Si Si O Si O Si O Si O O O Si O O O Si O O O Hf O O O Hf Hf Hf O O O Hf Hf O O O O O O O O O O O Hf O O Hf O Hf O Hf O O Hf Hf O O Hf O O Hf Hf Hf O O O O O Hf Hf Hf O O O O O O Hf O O O Hf Hf O O Hf Hf O O O O O O In In O In O In", "tags": "1000110101101101010001000110101111010011010010111001100011011011001000101211222212112122121222211111122121122121211221122221211112122112111222121111111111", "positions_angstrom": [[-0.149, 2.614, 13.977], [0.661, 9.747, 8.308], [6.392, 0.08, 6.043], [7.056, 6.276, 7.932], [9.424, 0.814, 11.887], [6.644, 4.352, 9.85], [3.548, 4.322, 8.554], [5.333, 9.599, 12.597], [1.014, 5.761, 5.685], [2.523, 8.176, 9.778], [6.688, 7.479, 13.183], [2.032, 4.522, 5.984], [2.41, 6.206, 11.818], [7.578, 9.098, 9.74], [0.21, 8.219, 6.19], [8.801, 2.093, 9.589], [8.786, 9.761, 7.032], [4.566, 7.364, 11.337], [6.623, 9.384, 8.457], [3.448, 2.837, 9.202], [7.683, 5.137, 8.863], [5.827, 8.195, 11.98], [4.848, 4.446, 7.585], [6.923, 8.059, 6.107], [3.56, 4.6, 5.332], [9.794, 6.933, 9.478], [3.538, 5.606, 9.584], [0.083, 6.417, 8.096], [1.848, 9.663, 9.433], [8.781, 2.547, 8.057], [7.01, 4.947, 12.451], [0.302, 4.852, 12.42], [3.899, 6.667, 14.939], [3.242, 8.031, 14.379], [0.452, 0.403, 5.929], [0.798, 2.424, 11.443], [10.4, 6.648, 6.486], [6.131, 1.59, 6.61], [0.262, 6.998, 10.761], [0.464, 7.312, 13.413], [1.228, 3.154, 5.535], [0.689, 3.332, 12.808], [7.602, 1.926, 7.169], [0.953, 1.858, 6.496], [8.989, 8.356, 9.342], [5.069, 4.354, 5.978], [8.724, 5.811, 9.884], [6.849, 8.116, 10.751], [7.241, 2.437, 11.619], [2.431, 1.623, 7.105], [10.278, 2.245, 7.55], [0.544, 0.819, 11.743], [8.252, 1.377, 10.928], [3.51, 1.493, 8.297], [5.62, 2.829, 5.658], [5.017, 1.381, 7.763], [6.557, 5.934, 13.634], [6.424, 3.837, 11.397], [8.871, 6.285, 6.0], [3.258, 6.906, 10.527], [1.018, 10.245, 10.657], [7.275, 6.494, 6.341], [4.865, 3.666, 11.731], [0.768, 6.386, 12.171], [2.263, 4.556, 7.596], [8.531, 4.134, 7.925], [7.541, 10.525, 10.459], [10.399, 9.663, 6.862], [6.222, 5.468, 5.586], [3.064, 0.186, 9.106], [4.983, 9.479, 16.5], [7.186, 9.444, 6.922], [8.188, 1.401, 16.892], [3.123, 10.127, 22.548], [0.051, 10.211, 15.148], [8.328, 8.025, 18.393], [8.36, 2.481, 20.546], [6.62, 7.687, 22.502], [6.625, 10.13, 22.55], [4.871, 3.728, 22.13], [4.911, 2.852, 18.457], [6.622, 1.07, 21.025], [8.124, 9.33, 16.867], [4.874, 5.953, 13.782], [3.121, 2.434, 22.497], [1.227, 1.315, 14.734], [3.126, 6.315, 21.024], [8.373, -0.049, 20.736], [8.494, 6.598, 17.04], [3.12, 4.878, 22.556], [6.467, 9.137, 18.718], [1.366, 2.474, 20.545], [-0.374, 4.874, 22.56], [8.368, 7.728, 20.544], [4.875, -0.048, 20.733], [1.116, 6.756, 16.737], [2.176, 3.168, 13.504], [1.292, 4.138, 16.918], [1.325, 2.704, 18.46], [-0.369, 3.875, 18.811], [6.698, 3.852, 18.62], [4.875, 8.98, 22.122], [4.868, 2.478, 20.542], [3.021, 5.204, 17.174], [6.621, 4.879, 22.56], [8.409, 2.703, 18.433], [8.521, 4.099, 16.891], [-0.384, 2.432, 22.5], [8.37, 3.729, 22.134], [4.848, 7.973, 18.331], [4.874, 5.199, 20.74], [3.06, 1.353, 18.882], [6.622, 6.318, 21.03], [3.113, 6.57, 18.739], [3.148, 0.613, 15.102], [1.376, 8.977, 22.123], [-0.374, 6.312, 21.027], [6.609, 0.137, 17.337], [2.858, 5.442, 15.017], [1.382, 7.724, 20.538], [6.615, 2.436, 22.503], [3.13, 7.685, 22.496], [8.374, 5.202, 20.748], [1.412, 8.008, 18.402], [3.122, 1.066, 21.022], [-0.377, 5.312, 17.37], [-0.263, 6.57, 18.942], [6.476, 6.585, 18.665], [-0.382, 1.348, 18.85], [-0.369, 7.683, 22.494], [6.651, 1.35, 18.951], [1.374, 5.196, 20.737], [8.373, 8.981, 22.128], [1.415, 1.399, 16.849], [-0.331, 9.032, 18.47], [-0.376, 10.124, 22.553], [6.843, 5.238, 17.07], [3.203, 0.194, 17.211], [1.856, 9.187, 16.756], [1.371, -0.052, 20.734], [-0.378, 1.064, 21.027], [1.372, 3.728, 22.13], [4.489, 6.852, 16.45], [4.875, 7.727, 20.538], [4.94, 1.448, 17.036], [1.392, 0.356, 13.019], [4.88, 4.344, 16.956], [3.292, 9.17, 18.683], [4.446, 9.763, 14.381], [1.079, 8.318, 15.04], [7.008, 5.536, 15.078], [3.533, 4.522, 12.962], [3.086, 3.835, 18.669], [-0.611, 0.084, 17.082]]}, "run_times": ["melt and quench of 2 cells with the learned potential PET-MAD, 64 runs (154 atoms): 1,990 to 5,156 s each on 4 vCPUs (AMD EPYC, Intel Xeon).", "r²SCAN relaxation, 127 runs (154 atoms): 94 to 569 s each on 16 vCPUs (AMD EPYC, Intel Xeon).", "HSE06 single point, 4 runs (154 atoms): 332 to 412 s each on 16 vCPUs (AMD EPYC)."]}